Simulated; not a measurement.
{"formula": "Hf2TiB2", "space_group": "Immm", "property": "orbital make-up of the electronic states", "method": {"name": "r²SCAN, with Löwdin's projections of the states", "program": "our DFT code", "known_error": "In our tests on 61 crystals, our DFT code and VASP agreed within 0.05 eV on a centre and 1 point on a share nine times in ten, but another choice of orbitals often changes a share by 10 to 60% of itself, and typically moves a centre by 0.1 eV, or by 0.3 for an early metal's d and 0.7 for a metal's p."}, "notes": ["Our DFT code projects the states on free atoms' orbitals, made orthogonal by Löwdin's method, and our own script averages over energy, so counts and shares are approximate.", "A shell's centre is the mean energy of the middle 80% of its filled states, over all its element's atoms, and its marks are the means around their 10% and 90% points. Its count includes its share of the bonds, so a formally empty shell has one too.", "Energies are from the Fermi level, and states are counted down to −17 eV. A shell may have gaps between its marks, so its centre is a mean and needn't be a level. Weight in a distant band can pull a mark far out, and the centre too.", "Densities of states are of both spins, and are converged to about 5%, except beside narrow peaks and in dips. Those at the Fermi level are averaged over about 0.1 eV, so beside a steep edge they take in its tail.", "The rest of the states lies in shells that aren't named, such as most elements' outer s, or in no orbital, as between the atoms. Most metals' empty p shells aren't projected on, so their neighbours' counts and shares take in part of that weight.", "These states are calculated without spin–orbit coupling, which would split Hf 5d."], "structure": {"cell": {"a": 3.371, "b": 5.066, "c": 8.099}, "sites": [["Hf", "4i", 0, 0, 0.303], ["Ti", "2b", 0, 0.5, 0.5], ["B", "4g", 0, 0.3186, 0]], "relaxed_in": "r²SCAN", "starting_structure": "a calculated one from the Alexandria database"}, "values": {"filled_shells": {"Hf 5d": {"electrons_per_atom": 3.0, "centre_eV": -2.28, "lower_mark_eV": -6.3, "upper_mark_eV": -0.6}, "Ti 3d": {"electrons_per_atom": 2.8, "centre_eV": -1.81, "lower_mark_eV": -4.6, "upper_mark_eV": -0.5}, "B 2p": {"electrons_per_atom": 2.6, "centre_eV": -3.01, "lower_mark_eV": -6.3, "upper_mark_eV": -1.2}}, "states_at_the_fermi_level_per_eV_per_atom": 0.34, "mean_states_per_eV_per_atom_in_ranges_from_the_fermi_level": {"−1.5 to 0 eV": 0.6, "−0.3 to 0 eV": 0.21, "0 to 0.3 eV": 0.66, "0 to 1.5 eV": 0.59}, "shares_at_the_fermi_level_percent": {"Hf 5d": 53, "Ti 3d": 34, "B 2p": 8, "the rest": 6}, "states_at_the_fermi_level_per_eV_per_atom_of_its_element": {"Hf 5d": 0.45, "Ti 3d": 0.57, "B 2p": 0.066}}, "ground_state": {"method": "r²SCAN", "program": "our DFT code", "energy_above_hull_meV_per_atom": 74, "magnetic_order": "none"}, "notes_on_the_results": {"notes": ["Within 1.5 eV of the Fermi level the density of states, per eV and atom and averaged over about 0.1 eV, is highest (0.90) at −0.75 eV. Within 1.5 eV of the Fermi level it is lowest (0.20) at −0.15 eV."]}, "run_times": {"this_property": ["Our DFT code, r²SCAN single point with density of states (5 atoms, 13×13×13 k-mesh, 23×23×23 k-mesh for the density of states): 38 s on 16 vCPUs (Intel Xeon)."]}}